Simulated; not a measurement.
{"formula": "Rb3HTe", "space_group": "Pm-3m", "property": "relaxed structure and formation energy", "method": {"name": "r²SCAN+rVV10", "program": "dft", "known_error": "On compounds with a large volume per atom in our tests, it missed measured formation enthalpies by 0.06 eV per atom and volumes by 1.7% on average. Its competing phases and elements may have used any of our builds. Put on one zero, their energies agreed within 0.13 meV per atom in nine of ten, but about one magnetic run in fifty ended in another state."}, "notes": ["A learned potential took the relaxation's first steps, and DFT finished it. No distortion of lower symmetry was looked for, except any that an order of spins or orbitals brings, so the crystal may be unstable against one.", "The values with spin–orbit coupling rest on a further run, with no atom moved. All the others leave it out.", "The hull is built from a list of measured and predicted phases of these elements, in the same method. Most of those were relaxed by a learned potential and then loosely by DFT, which in a few left the potential's cell as it was.", "The formation energy leaves out zero-point energy, which matters with so much hydrogen.", "The formation energy is relative to bcc Rb, H₂ molecules and trigonal Te.", "The gap in r²SCAN+rVV10 is typically 20 to 30% too narrow, by our tests.", "With spin–orbit coupling a gap in r²SCAN+rVV10 is usually too narrow, so it needn't be nearer the real one than the gap without."], "caution": "Some of these results are doubtful; see the notes after them.", "values": {"formation_energy_eV_per_atom": -0.861, "energy_above_hull_meV_per_atom": 0, "cohesive_energy_eV_per_atom": 2.33, "band_gap_eV": 3.2, "gap_is_direct": false, "least_direct_gap_eV": 3.27, "density_g_per_cm3": 3.75, "volume_Å3_per_atom": 34.07, "magnetic_order": "none", "formation_energy_with_spin_orbit_eV_per_atom": -0.858, "band_gap_with_spin_orbit_eV": 2.98, "least_direct_gap_with_spin_orbit_eV": 3.06, "dimensions_of_bonding": 3, "is_polar": false, "nearest_neighbours_Å": {"Rb–H": 2.77, "Rb–Te": 3.92}, "neighbours": {"Rb": "2 H at 2.77 Å (180° apart), 8 Rb at 3.92 Å and 4 Te at 3.92 Å [RbH₂Te₄ octahedron]", "H": "6 Rb at 2.77 Å", "Te": "12 Rb at 3.92 Å"}, "lowest_mixture_of_other_formulas": [{"formula": "Rb2Te", "space_group": "Pnma", "share_of_atoms": 0.6, "formation_energy_eV_per_atom": -1.198, "structure_is_from": "the Materials Project"}, {"formula": "RbH", "space_group": "Fm-3m", "share_of_atoms": 0.4, "formation_energy_eV_per_atom": -0.279, "structure_is_from": "the Materials Project"}], "energy_above_that_mixture_meV_per_atom": -31}, "structure": {"cell": {"a": 5.544}, "sites": [["Rb", "3c", 0, 0.5, 0.5], ["H", "1b", 0.5, 0.5, 0.5], ["Te", "1a", 0, 0, 0]], "relaxed_in": "r²SCAN+rVV10", "before_relaxation": {"source": "a calculated one from the Alexandria database", "space_group": "Pm-3m", "cell": {"a": 5.648}, "sites": [["Rb", "3c", 0, 0.5, 0.5], ["H", "1b", 0.5, 0.5, 0.5], ["Te", "1a", 0, 0, 0]]}}, "notes_on_the_results": {"notes": ["Another structure of this formula, one built by analogy with a form of Rb₃AuTe, in space group P6_3/mmc, lies 1 meV per atom above the crystal, which counts as a tie, and has nearly the same volume.", "The relaxed crystal is itself among the listed phases, one from Alexandria.", "No moments survive from a start with parallel spins.", "The band gap is indirect, from Γ to R. The least direct gap lies at Γ."]}, "run_times": {"relaxation_and_ground_state": ["The learned potential PET-MAD, first guess at the structure, which DFT may not use (5 atoms): 14 s on 4 vCPUs (Intel Xeon).", "r²SCAN+rVV10 single point, 3 runs (5 atoms): from 4 s (256 k-points) to 5 s (54 k-points, spin-polarised) on 4 vCPUs (AMD EPYC), summing to 13 s.", "r²SCAN+rVV10 relaxation (5 atoms, 54 k-points, 4 steps): 8 s on 4 vCPUs (Intel Xeon Platinum 8488C).", "r²SCAN+rVV10 single point with band energies, 3 runs (5 atoms, 54 k-points): from 4 s (bands at 7 k-points) to 20 s (bands at 36 k-points) on 4 vCPUs (AMD EPYC), summing to 29 s.", "r²SCAN+rVV10+SOC single point with band energies, 2 runs (5 atoms, 32 k-points): 5 s (with a search for the band edges over many further k-points) and 6 s (bands at 8 k-points) on 4 vCPUs (AMD EPYC).", "Together these used 5.0 vCPU-minutes."]}}